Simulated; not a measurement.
{"formula": "IrAu2Sn6", "space_group": "Immm", "property": "relaxed structure and formation energy", "method": {"name": "r²SCAN", "program": "dft", "known_error": "On alloys and other crystals with few anions or none in our tests, it missed measured formation enthalpies by 0.05 eV per atom and volumes by 1.5% on average. Its competing phases and elements may have used any of our builds. Put on one zero, their energies agreed within 0.13 meV per atom in nine of ten, but about one magnetic run in fifty ended in another state."}, "notes": ["A learned potential took the relaxation's first steps, and DFT finished it. No distortion of lower symmetry was looked for, except any that an order of spins or orbitals brings, so the crystal may be unstable against one.", "The values with spin–orbit coupling rest on a further run, with no atom moved. All the others leave it out.", "The hull is built from a list of measured and predicted phases of these elements, in the same method. Most of those were relaxed by a learned potential and then loosely by DFT, which in a few left the potential's cell as it was.", "In our tests the cohesive energies of 22 transition metals missed by 0.4 eV per atom on average, and a compound carries its elements' errors in proportion.", "The states at the Fermi level are averaged over about 0.1 eV.", "A label such as Sn1 counts that element's sites, in the structure's order.", "The formation energy is relative to fcc Ir, fcc Au and grey Sn.", "Our list of phases has no other structure of this formula, so none was compared.", "r²SCAN puts grey tin, the reference for Sn, about 0.1 eV per atom too far below white tin, the metal (against the real difference in Mehl et al., arXiv:2010.07168). So a metal's formation energy can be about 0.1 eV too high for each Sn atom, as our fit to measured intermetallics also finds, with a wide scatter. That changes its energy above the hull only where elemental Sn is a competing phase."], "values": {"formation_energy_eV_per_atom": -0.119, "energy_above_hull_meV_per_atom": 45, "cohesive_energy_eV_per_atom": 3.84, "band_gap_eV": 0.0, "states_at_fermi_level_per_eV_per_atom": 0.44, "unenhanced_sommerfeld_coefficient_mJ_per_K2_per_mol_of_atoms": 1.03, "density_g_per_cm3": 10.04, "volume_Å3_per_atom": 23.85, "magnetic_order": "none", "formation_energy_with_spin_orbit_eV_per_atom": -0.124, "band_gap_with_spin_orbit_eV": 0.0, "states_at_fermi_level_with_spin_orbit_per_eV_per_atom": 0.42, "dimensions_of_bonding": 3, "is_polar": false, "nearest_neighbours_Å": {"Ir–Sn": 2.77, "Au–Sn": 2.87}, "neighbours": {"Ir": "8 Sn (4 at 2.77 and 4 at 2.81 Å) [cube]", "Au": "8 Sn (2 at 2.87, 4 at 2.88 and 2 at 2.91 Å) [cube]", "Sn1": "2 Ir at 2.81 Å, 2 Au at 2.87 Å and 6 Sn (1 at 3.11, 4 at 3.24 and 1 at 3.53 Å)", "Sn2": "1 Ir at 2.77 Å, 3 Au (2 at 2.88 and 1 at 2.91 Å) and 6 Sn at 3.24 to 3.38 Å"}, "lowest_mixture_of_other_formulas": [{"formula": "Au2Sn3", "space_group": "Pnma", "share_of_atoms": 0.556, "formation_energy_eV_per_atom": -0.115, "structure_is_from": "our own calculations"}, {"formula": "IrSn2", "space_group": "Fm-3m", "share_of_atoms": 0.333, "formation_energy_eV_per_atom": -0.298, "structure_is_from": "the Materials Project"}, {"formula": "Sn", "share_of_atoms": 0.111}], "energy_above_that_mixture_meV_per_atom": 45}, "structure": {"cell": {"a": 4.668, "b": 6.639, "c": 13.852}, "sites": [["Ir", "2a", 0, 0, 0], ["Au", "4i", 0, 0, 0.3367], ["Sn", "4h", 0, 0.2656, 0.5], ["Sn", "8l", 0, 0.2452, 0.1622]], "relaxed_in": "r²SCAN", "before_relaxation": {"source": "a calculated one from the Alexandria database", "space_group": "Immm", "cell": {"a": 4.761, "b": 6.65, "c": 13.996}, "sites": [["Ir", "2a", 0, 0, 0], ["Au", "4i", 0, 0, 0.3361], ["Sn", "4h", 0, 0.267, 0.5], ["Sn", "8l", 0, 0.2472, 0.1618]]}}, "notes_on_the_results": {"notes": ["No lower state came from starting with parallel or opposed spins."]}, "run_times": {"relaxation_and_ground_state": ["The learned potential PET-MAD, first guess at the structure, which DFT may not use (9 atoms): 15 s on 4 vCPUs (AMD EPYC).", "r²SCAN single point, 8 runs (9 atoms): from 10 s (144 k-points, light settings) to 26 s (432 k-points) on 4 vCPUs (AMD EPYC), summing to 2.1 min.", "r²SCAN single point, 4 runs (18 atoms, spin-polarised, light settings): from 13 s (120 k-points) to 20 s (96 k-points) on 16 vCPUs (AMD EPYC), summing to 65 s.", "r²SCAN relaxation, 2 runs (9 atoms, 5 steps): 9 s (200 k-points) and 14 s (432 k-points) on 16 vCPUs (AMD EPYC).", "r²SCAN single point with band energies (9 atoms, 192 k-points, bands at 175 k-points): 15 s on 16 vCPUs (AMD EPYC).", "r²SCAN single point with density of states (9 atoms, 135 k-points, 1,080-point k-mesh for the density of states): 13 s on 16 vCPUs (AMD EPYC).", "r²SCAN+SOC single point with density of states (9 atoms, 135 k-points, 1,080-point k-mesh for the density of states): 35 s on 16 vCPUs (AMD EPYC).", "Together these used 50 vCPU-minutes."]}}